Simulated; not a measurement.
{"material": "amorphous Al₆₂La₃₈ oxide", "nominal_atomic_percent": {"Al": 24.8, "La": 15.2, "O": 60.0}, "how_its_cells_were_made": "The learned potential PET-MAD-S 1.6 cooled 6 melts of about 100 atoms (starting temperature 3300 to 3800 K) at 74 to 84 K/ps, with its pressure corrected to DFT's, to 45% of their starting temperature, and then to 300 K in a few ps. VASP, in r²SCAN+rVV10 without spin, then relaxed each glass's atoms and volume at 0 K. Springs kept the hot anions from pairing. So fast a quench leaves more disorder than a real glass has, and the composition may really crystallise or unmix.", "cell": "Number 2 of 6. One cell's values scatter about the glass's.", "atoms_in_the_cell": {"Al": 25, "La": 15, "O": 60}, "structure": {"method": "A learned potential's quench, last relaxed in r²SCAN+rVV10 by our DFT code.", "cubic_cell_side_angstrom": 11.089, "positions_angstrom": {"Al": [[7.42, 0.34, 4.98], [8.65, 9.3, 9.48], [4.75, 1.07, 5.22], [7.84, 1.19, 10.68], [4.88, 0.82, 10.96], [6.01, 3.67, 0.71], [0.92, 1.75, 2.26], [3.65, 2.48, 2.41], [4.26, 5.9, 10.82], [3.25, 9.16, 6.55], [8.25, 8.9, 6.17], [8.67, 10.21, 2.02], [8.16, 7.78, 3.5], [11.04, 8.29, 2.55], [10.81, 2.48, 10.39], [8.63, 3.53, 8.7], [2.74, 7.5, 4.14], [5.54, 9.05, 4.85], [9.6, 7.43, 0.06], [7.48, 2.91, 6.01], [4.43, 5.53, 2.64], [6.99, 5.1, 4.61], [8.49, 5.26, 1.93], [2.93, 8.39, 9.67], [9.19, 6.32, 8.11]], "La": [[10.82, 3.48, 5.68], [0.31, 10.45, 10.98], [5.63, 10.33, 8.29], [1.54, 5.1, 8.65], [8.86, 2.29, 2.84], [3.43, 9.97, 2.03], [0.09, 10.77, 4.54], [5.27, 3.16, 8.55], [5.95, 6.6, 7.81], [6.41, 8.16, 0.37], [1.02, 5.08, 1.33], [9.56, 0.73, 7.65], [2.26, 0.96, 7.52], [3.75, 4.24, 5.59], [0.31, 8.25, 7.3]], "O": [[1.61, 9.97, 6.32], [2.03, 3.07, 2.15], [3.82, 2.07, 4.08], [8.75, 1.58, 5.6], [1.56, 8.45, 3.22], [2.69, 5.25, 10.8], [4.44, 7.38, 9.84], [2.55, 7.58, 5.89], [8.95, 9.13, 0.14], [10.04, 3.19, 7.78], [5.54, 4.73, 10.47], [5.77, 10.73, 4.34], [4.01, 10.83, 6.2], [4.11, 5.06, 7.84], [7.77, 6.1, 3.34], [8.55, 11.01, 3.65], [7.84, 11.03, 9.45], [4.79, 6.59, 1.3], [10.71, 5.92, 7.33], [9.83, 9.64, 6.11], [7.37, 10.42, 6.54], [1.77, 3.79, 6.63], [10.24, 9.88, 8.9], [2.39, 9.34, 11.08], [10.45, 9.91, 2.1], [5.36, 5.36, 4.07], [4.25, 2.22, 6.7], [1.69, 0.2, 2.48], [7.53, 8.87, 2.28], [7.43, 3.88, 1.64], [3.32, 9.49, 8.35], [9.6, 7.44, 9.41], [7.43, 2.53, 7.81], [4.24, 8.45, 3.81], [7.02, 8.53, 9.16], [8.04, 5.15, 8.69], [2.84, 5.87, 3.37], [4.65, 3.87, 1.88], [6.36, 1.84, 5.16], [6.45, 4.57, 6.27], [8.29, 7.39, 7.04], [10.98, 1.96, 3.66], [8.29, 3.91, 4.72], [0.22, 4.13, 10.39], [7.19, 8.33, 4.85], [0.5, 1.23, 9.4], [4.29, 1.13, 9.34], [4.04, 1.18, 1.32], [10.95, 1.68, 0.88], [8.28, 0.59, 1.13], [11.03, 7.34, 1.06], [8.97, 2.46, 10.12], [6.25, 2.06, 10.93], [5.07, 8.5, 6.52], [0.37, 1.26, 6.29], [1.63, 7.43, 9.03], [9.87, 7.86, 3.74], [5.32, 10.23, 0.01], [8.31, 6.46, 0.69], [10.01, 4.48, 2.25]]}}, "density": {"method": "The volume that VASP's r²SCAN+rVV10 gave after the learned potential's quench.", "known_error": "It was 4% from the measured density (root mean square) in 45 oxide glasses and dense films.", "g_per_cm3": 4.53}, "thermal_conductivity": {"method": "Calculated by the harmonic theory of Allen and Feldman, in r²SCAN+rVV10 without spin, by our plane-wave PAW DFT code. That relaxed the cell's atoms again at its volume, to 0.003 eV/Å, and found its force constants by perturbation theory, at 500 eV and Γ. They were interpolated to 4×4×4 wavevectors, with the long-ranged forces of the Born charges. A mode's diffusivity sums its couplings to the others by the heat flux, and we gave that sum's delta function a Gaussian's standard deviation of 1.2 meV, which is four spacings of the lower half of the modes. The modes have Bose–Einstein statistics, and the structure is frozen at every temperature. Anharmonicity, the long free paths of sound waves, any electrons' heat and a film's interfaces are left out.", "known_error": "It usually reads low, and it failed its check on films. For about 55 bulk oxide glasses at room temperature, it gave a median 0.8 of the measured value, and 0.65 to 1.1 for eight in ten. About a quarter of those were measured as diffusivities, which we multiplied by our own heat capacities. For 19 oxide and nitride films the median was 0.8 too, but that range was 0.5 to 1.6, and it predicted the changes between one laboratory's films no better than assuming none. In–Zn and In–Ga–Zn oxides read 0.45 to 0.75, and no oxide of Hf or Zr could be checked. Other temperatures are nearly unchecked, and the cold values can be much lower still, as Si₃N₄'s was at 100 K.", "at_300_k_w_per_m_k": 0.875, "along_x_y_and_z_at_300_k_w_per_m_k": [0.866, 0.861, 0.899], "by_temperature_w_per_m_k": {"100 K": 0.393, "150 K": 0.577, "200 K": 0.712, "250 K": 0.807, "300 K": 0.875, "400 K": 0.96, "500 K": 1.01, "600 K": 1.04}}, "dielectric_response": {"method": "Perturbation theory in r²SCAN+rVV10 by our DFT code, on a shifted 2×2×2 mesh, with the ions' part from the harmonic modes at Γ. One soft mode can dominate that part in a cell.", "known_error": "These weren't themselves checked against measurements. In 356 oxide cells both constants were a median 2% above those of a method in VASP, whose static constant erred by about 25% against measured oxides. That one was 1.6 to 1.8 times too high for five of nine films with much La or Zr, and only 0.4 to 0.6 of the four highest measured constants, those of Nb₂O₅, SrTa₂O₆, LaLuO₃ and a bismuth borate.", "electronic_dielectric_constant": 3.34, "static_dielectric_constant": 13.7, "mean_born_charges_e": {"Al": 2.68, "La": 3.93, "O": -2.1}}, "run_times": ["r²SCAN+rVV10 relaxation, perturbation theory with a field and Allen–Feldman sums in our DFT code (100 atoms): 448 s on 16 vCPUs (AMD EPYC)."]}